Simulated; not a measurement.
{"formula": "BaCaMnS3", "space_group": "Cmcm", "property": "magnetic ground state among collinear orders", "method": {"name": "r²SCAN+rVV10", "program": "dft", "known_error": "On insulators without a U in our tests, it told rightly whether a magnet has a net moment or is an antiferromagnet in 124 of 135, missed measured ordered moments by 0.4 μB on average, and gave an order to 9 of 22 that really have none. Its competing phases and elements may have used any of our builds. Put on one zero, their energies agreed within 0.13 meV per atom in nine of ten, but about one magnetic run in fifty ended in another state."}, "notes": ["The moments are spins alone, and a site's is that within a sphere whose radius is about 0.4 of its atom's shortest bond.", "A label such as S2 counts that element's sites, in the structure's order.", "Without a U, the gap in r²SCAN+rVV10 of a compound with moments on an open d shell can be several times too narrow."], "caution": "Some of these results are doubtful; see the notes after them.", "values": {"magnetic_order": "antiferromagnetic", "kind_of_order_is_decided_in_this_method": true, "net_moment_μB_per_formula_unit": 0.0, "site_moments_μB": {"Mn": [4.01, -4.01], "S2": [0.05, -0.05]}, "list_of_orders": [{"order": "the ground state's order (spins opposed in all of the Mn–Mn pairs at 4.14 Å, none at 5.32 Å and half at 7.13 Å)", "energy_meV_per_magnetic_atom": -65}, {"order": "spins opposed in all of the Mn–Mn pairs at 4.14 Å, half at 5.32 Å and half at 7.13 Å", "energy_meV_per_magnetic_atom": -63}, {"order": "spins opposed in all of the Mn–Mn pairs at 4.14 Å, all at 5.32 Å and half at 7.13 Å", "energy_meV_per_magnetic_atom": -60}, {"order": "spins opposed in none of the Mn–Mn pairs at 4.14 Å, all at 5.32 Å and none at 7.13 Å", "energy_meV_per_magnetic_atom": -28}, {"order": "parallel spins", "energy_meV_per_magnetic_atom": 0}]}, "structure": {"cell": {"a": 4.116, "b": 13.625, "c": 10.521}, "sites": [["Ba", "4c", 0, 0.2537, 0.25], ["Ca", "4a", 0, 0, 0], ["Mn", "4c", 0, 0.5309, 0.25], ["S", "4c", 0, 0.9342, 0.25], ["S", "8f", 0, 0.3661, 0.5704]], "relaxed_in": "r²SCAN+rVV10", "starting_structure": "a calculated one from the Open Quantum Materials Database"}, "ground_state": {"method": "r²SCAN+rVV10", "program": "dft", "energy_above_hull_meV_per_atom": 40}, "notes_on_the_results": {"notes": ["By their coarse meshes of k-points, the list's energies can be several meV off.", "In a separate calculation of its elastic constants at 0 K, a strain lowered the structure's energy, so it came out mechanically unstable. These values are for it undistorted.", "Spins are opposed in all of the Mn–Mn pairs at 4.12 Å and in none at 5.33 Å. The spins form alternating (110) layers, 3.9 Å apart.", "This is the lowest state found from nine collinear starts. The list's distances and energies, per Mn, are from rougher runs with fewer k-points, on the structure relaxed from parallel spins. With the two compared states relaxed and with the full k-points, this state lies 69 meV per Mn below parallel spins. The list leaves out further states, from −28 up."]}}